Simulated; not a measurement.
{"series": "K_ad in monolayer WSe₂", "what_changes": "the biaxial strain", "about": "These values are gathered from the members' own records, and the series may have further members that aren't given here. A pair of members is compared in the methods that have both. The methods disagree on it if two put it in opposite orders, each by more than any stated margin, and it's otherwise too close to tell if one is within that margin. Signs are counted likewise. A percentage is null where the mean size is within the margin. Agreement between methods doesn't show that they're right.", "quantities": [{"quantity": "the neutral defect's formation energy, with every element from its own phase, in eV", "methods_and_checks": ["Plane-wave DFT, of single defects or pairs in free-standing monolayers, in cells of 72 to 252 sites at Γ, with no spin–orbit coupling. Each charge's lowest shape and spin was searched for, and charged cells are corrected to a lone defect. HSE06, r²SCAN+rVV10 and rev-vdW-DF2 are relaxed on their own lattices. The screened hybrid, whose exact exchange follows the sheet's screening, is a single point on HSE06's structure. X_Y is X on a site of Y, v a vacancy, ad an adatom and i an interstitial. The levels missed their lab check, by about 15% of the gap against 12 that were measured on substrates, and ordered those no better than chance. HSE06's type of doping was right in 24 of 26 cases. No formation energy was checked against a measurement."], "members": [{"member": "-2%", "note": "In r²SCAN+rVV10 and rev-vdW-DF2 a carrier spreads over the cell, unlike in HSE06.", "HSE06": 0.04, "r²SCAN+rVV10": -0.32, "rev-vdW-DF2": -0.26}, {"member": "0%", "note": "A carrier spreads over the cell, so this value depends on the cell's size. In r²SCAN+rVV10 it moves by +0.23 eV from Γ to the zone's boundary.", "HSE06": -0.06, "r²SCAN+rVV10": -0.42, "rev-vdW-DF2": -0.25}, {"member": "+2%", "note": "A carrier spreads over the cell, so this value depends on the cell's size. In r²SCAN+rVV10 it moves by +0.29 eV from Γ to the zone's boundary.", "HSE06": -0.43, "r²SCAN+rVV10": -0.76, "rev-vdW-DF2": -0.54}, {"member": "+4%", "note": "A carrier spreads over the cell, so this value depends on the cell's size. In r²SCAN+rVV10 it moves by +0.30 eV from Γ to the zone's boundary.", "HSE06": -0.78, "r²SCAN+rVV10": -1.08, "rev-vdW-DF2": -0.84}], "agreement": {"margin": 0.1, "all methods": {"on_each_member's_sign": {"agree": 2, "disagree": 0, "too_close_to_tell": 2}, "on_each_pair's_order": {"agree": 5, "disagree": 0, "too_close_to_tell": 1}}, "r²SCAN+rVV10 against HSE06": {"on_each_member's_sign": {"agree": 2, "disagree": 0, "too_close_to_tell": 2}, "on_each_pair's_order": {"agree": 5, "disagree": 0, "too_close_to_tell": 1}, "mean_difference": -0.338, "mean_absolute_difference_as_percent_of_the_mean_size": 103.1, "mean_absolute_difference_in_changes_between_members_as_percent_of_their_mean_size": 7.4}, "rev-vdW-DF2 against HSE06": {"on_each_member's_sign": {"agree": 2, "disagree": 0, "too_close_to_tell": 2}, "on_each_pair's_order": {"agree": 5, "disagree": 0, "too_close_to_tell": 1}, "mean_difference": -0.165, "mean_absolute_difference_as_percent_of_the_mean_size": 50.4, "mean_absolute_difference_in_changes_between_members_as_percent_of_their_mean_size": 28.3}}}, {"quantity": "the (+1/0) level, in eV above the middle of each method's own gap", "methods_and_checks": ["Plane-wave DFT, of single defects or pairs in free-standing monolayers, in cells of 72 to 252 sites at Γ, with no spin–orbit coupling. Each charge's lowest shape and spin was searched for, and charged cells are corrected to a lone defect. HSE06, r²SCAN+rVV10 and rev-vdW-DF2 are relaxed on their own lattices. The screened hybrid, whose exact exchange follows the sheet's screening, is a single point on HSE06's structure. X_Y is X on a site of Y, v a vacancy, ad an adatom and i an interstitial. The levels missed their lab check, by about 15% of the gap against 12 that were measured on substrates, and ordered those no better than chance. HSE06's type of doping was right in 24 of 26 cases. No formation energy was checked against a measurement."], "members": [{"member": "-2%", "note": "HSE06's gap is 2.15 eV. In the screened hybrid, r²SCAN+rVV10, rev-vdW-DF2 and r²SCAN+rVV10 with spin–orbit coupling a carrier spreads over the cell, unlike in HSE06.", "HSE06": 0.6, "screened hybrid": 0.56, "r²SCAN+rVV10": 0.48, "rev-vdW-DF2": 0.36}, {"member": "0%", "note": "HSE06's gap is 2.08 eV. A carrier spreads over the cell, so this is a shallow, band-like level whose depth is mostly set by the cell's size, above all in the screened hybrid. In r²SCAN+rVV10 it moves by +0.23 eV from Γ to the zone's boundary.", "HSE06": 0.62, "screened hybrid": 0.6, "r²SCAN+rVV10": 0.5, "rev-vdW-DF2": 0.43}, {"member": "+2%", "note": "HSE06's gap is 1.79 eV. A carrier spreads over the cell, so this is a shallow, band-like level whose depth is mostly set by the cell's size, above all in the screened hybrid. In r²SCAN+rVV10 it moves by +0.29 eV from Γ to the zone's boundary.", "HSE06": 0.49, "screened hybrid": 0.47, "r²SCAN+rVV10": 0.38, "rev-vdW-DF2": 0.36}, {"member": "+4%", "note": "HSE06's gap is 1.49 eV. A carrier spreads over the cell, so this is a shallow, band-like level whose depth is mostly set by the cell's size, above all in the screened hybrid. In r²SCAN+rVV10 it moves by +0.30 eV from Γ to the zone's boundary.", "HSE06": 0.34, "screened hybrid": 0.33, "r²SCAN+rVV10": 0.22, "rev-vdW-DF2": 0.23}], "agreement": {"margin": 0.1, "all methods": {"on_each_member's_sign": {"agree": 4, "disagree": 0}, "on_each_pair's_order": {"agree": 3, "disagree": 0, "too_close_to_tell": 3}}, "screened hybrid against HSE06": {"on_each_member's_sign": {"agree": 4, "disagree": 0}, "on_each_pair's_order": {"agree": 4, "disagree": 0, "too_close_to_tell": 2}, "mean_difference": -0.0225, "mean_absolute_difference_as_percent_of_the_mean_size": 4.4, "mean_absolute_difference_in_changes_between_members_as_percent_of_their_mean_size": 9.5}, "r²SCAN+rVV10 against HSE06": {"on_each_member's_sign": {"agree": 4, "disagree": 0}, "on_each_pair's_order": {"agree": 4, "disagree": 0, "too_close_to_tell": 2}, "mean_difference": -0.117, "mean_absolute_difference_as_percent_of_the_mean_size": 22.9, "mean_absolute_difference_in_changes_between_members_as_percent_of_their_mean_size": 3.2}, "rev-vdW-DF2 against HSE06": {"on_each_member's_sign": {"agree": 4, "disagree": 0}, "on_each_pair's_order": {"agree": 3, "disagree": 0, "too_close_to_tell": 3}, "mean_difference": -0.168, "mean_absolute_difference_as_percent_of_the_mean_size": 32.7, "mean_absolute_difference_in_changes_between_members_as_percent_of_their_mean_size": 47.4}}}, {"quantity": "the (0/-1) level, in eV above the middle of each method's own gap", "methods_and_checks": ["Plane-wave DFT, of single defects or pairs in free-standing monolayers, in cells of 72 to 252 sites at Γ, with no spin–orbit coupling. Each charge's lowest shape and spin was searched for, and charged cells are corrected to a lone defect. HSE06, r²SCAN+rVV10 and rev-vdW-DF2 are relaxed on their own lattices. The screened hybrid, whose exact exchange follows the sheet's screening, is a single point on HSE06's structure. X_Y is X on a site of Y, v a vacancy, ad an adatom and i an interstitial. The levels missed their lab check, by about 15% of the gap against 12 that were measured on substrates, and ordered those no better than chance. HSE06's type of doping was right in 24 of 26 cases. No formation energy was checked against a measurement."], "members": [{"member": "-2%", "note": "HSE06's gap is 2.15 eV. In the screened hybrid, r²SCAN+rVV10 and r²SCAN+rVV10 with spin–orbit coupling a carrier spreads over the cell, unlike in HSE06.", "HSE06": 1.24, "screened hybrid": 1.19, "r²SCAN+rVV10": 1.16}, {"member": "0%", "note": "HSE06's gap is 2.08 eV. A carrier spreads over the cell at one of the two charges, so this value depends on the cell's size. In r²SCAN+rVV10 it moves by -0.22 eV from Γ to the zone's boundary. At the charge -1 the carrier is lower when spread over the cell in r²SCAN+rVV10, where a higher state that holds it is counted.", "HSE06": 1.34, "screened hybrid": 1.31, "r²SCAN+rVV10": 1.31, "rev-vdW-DF2": 1.14}, {"member": "+2%", "note": "No such level was found in or near the gap."}, {"member": "+4%", "note": "No such level was found in or near the gap."}], "agreement": {"margin": 0.1, "all methods": {"on_each_member's_sign": {"agree": 2, "disagree": 0}, "on_each_pair's_order": {"agree": 0, "disagree": 0, "too_close_to_tell": 1}}, "screened hybrid against HSE06": {"on_each_member's_sign": {"agree": 2, "disagree": 0}, "on_each_pair's_order": {"agree": 0, "disagree": 0, "too_close_to_tell": 1}, "mean_difference": -0.04, "mean_absolute_difference_as_percent_of_the_mean_size": 3.1, "mean_absolute_difference_in_changes_between_members_as_percent_of_their_mean_size": 20.0}, "r²SCAN+rVV10 against HSE06": {"on_each_member's_sign": {"agree": 2, "disagree": 0}, "on_each_pair's_order": {"agree": 0, "disagree": 0, "too_close_to_tell": 1}, "mean_difference": -0.055, "mean_absolute_difference_as_percent_of_the_mean_size": 4.3, "mean_absolute_difference_in_changes_between_members_as_percent_of_their_mean_size": 50.0}}}]}